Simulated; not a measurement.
{"formula": "ZrNiP", "space_group": "P6_3/mmc", "property": "electric field gradients and quadrupole couplings", "method": {"name": "r²SCAN", "program": "our DFT code", "known_error": "In our tests on 74 crystals, 83 quadrupole couplings of various elements lay typically 10% from the measured ones, and within 25% four times in five, though small ones can be far off."}, "notes": ["The gradients are for atoms at rest. Vzz is the tensor's principal value of largest size. A coupling is the size of eQVzz/h, for the isotope's tabulated quadrupole moment Q (Stone, IAEA, INDC(NDS)-0833, 2021).", "The gradient at Ni is less sure than the known error says. In our repeats of gradients over 0.3 × 10²¹ V/m² that passed our other checks, our DFT code's and VASP's sizes differed by over a quarter at 17 of 48 sites of Ni and 12 of 44 of Ir, against 4% of all others."], "caution": "Some of these results are doubtful; see the notes after them.", "structure": {"cell": {"a": 3.729, "c": 7.336}, "sites": [["Zr", "2a", 0, 0, 0], ["Ni", "2c", "1/3", "2/3", 0.25], ["P", "2d", "1/3", "2/3", 0.75]], "relaxed_in": "r²SCAN", "starting_structure": "a calculated one from the Alexandria database"}, "values": {"sites": {"Zr": {"Vzz_1e21_V_per_m2": 0.85, "asymmetry": 0.0, "isotope": "91Zr", "quadrupole_coupling_size_MHz": 3.62, "highest_NQR_line_MHz": 1.09}, "Ni": {"Vzz_1e21_V_per_m2": -0.14, "asymmetry": 0.0, "Vzz_axis": "along c", "isotope": "61Ni", "quadrupole_coupling_size_MHz": 0.545, "highest_NQR_line_MHz": 0.273}, "P": {"Vzz_1e21_V_per_m2": 1.31, "asymmetry": 0.0}}}, "ground_state": {"method": "r²SCAN", "program": "our DFT code", "energy_above_hull_meV_per_atom": 0, "magnetic_order": "none"}, "notes_on_the_results": {"notes": ["At Ni, a coarser mesh of k-points changes the gradient by 27%.", "By Löwdin's projections, Ni's d orbitals hold 8.88 electrons, and dxy + dx²−y² − (dxz + dyz)/2 − dz² is −0.10, with z along the axis of Vzz. These counts move charge from anions to cations, so they compare only between sites with like neighbours, and to about 0.03 electron. A positive imbalance makes Vzz more positive, but uneven p orbitals, which aren't counted, often outweigh it.", "At Zr and P, a coarser mesh of k-points may change the gradient by up to a quarter, or by 0.04 × 10²¹ V/m² where it is small."]}, "run_times": {"this_property": ["Our DFT code, r²SCAN single point with electric field gradients, 2 runs (6 atoms): 15 s (2,601 k-points) and 26 s (5,324 k-points) on 4 vCPUs (AMD EPYC).", "Our DFT code, r²SCAN single point (6 atoms, 1,183 k-points): 10 s on 4 vCPUs (AMD EPYC).", "Together these used 3.4 vCPU-minutes."]}}